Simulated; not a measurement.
{"formula": "ThBi2", "space_group": "P4/nmm", "property": "surface energy and work function", "of": {"face": "(0 0 1)", "termination": "Bi, with Th at 0.78 Å beneath it as cut"}, "method": {"name": "r²SCAN+rVV10 on a slab", "program": "dft", "known_error": "In our r²SCAN tests, work functions were 0.2 eV too low on average and up to 0.7 (37 faces of 16 crystals), and five elements' mean surface energies within 21% of measurement; compounds' are untested."}, "notes": ["The surface stress is rough: in our test on one face of a metal, it went from 0.8 to 1.9 N/m with the mesh and the thickness.", "The cut breaks 9.8 Th–Bi (3.33 Å) bonds per nm², for the two new faces together.", "The slab is bare and stoichiometric. A learned potential (PET-OMat) chose its cut and starting positions, from which r²SCAN+rVV10 relaxed it. A reconstruction may have been missed, and no other thickness was tried.", "The values leave out spin–orbit coupling."], "caution": "The crystal's structure or ground state is in some doubt; see the notes after the results.", "structure": {"origin_choice": 2, "cell": {"a": 4.519, "c": 9.321}, "sites": [["Th", "2c", 0.25, 0.25, 0.2797], ["Bi", "2a", 0.75, 0.25, 0], ["Bi", "2c", 0.25, 0.25, 0.637]], "relaxed_in": "r²SCAN+rVV10", "starting_structure": "a measured one from the Crystallography Open Database", "slab": {"atoms": 12, "thickness_A": 18.6, "surface_cell": {"a": 4.52, "b": 4.52, "gamma": 90.0}}}, "values": {"surface_energy_J_per_m2": 0.76, "work_function_eV": 4.71, "tensile_surface_stress_averaged_over_directions_N_per_m": 1.4, "outer_atoms_move_out_from_slab_middle_A": {"Bi": 0.04}}, "ground_state": {"method": "r²SCAN+rVV10", "program": "dft", "energy_above_hull_meV_per_atom": 0, "magnetic_order": "none"}, "notes_on_the_results": {"notes": ["The remaining notes are on the crystal's structure and ground state.", "Learned potentials relaxed some other structures of this formula and put them higher, and DFT didn't calculate them, so one may still be lower."]}, "run_times": {"this_property": ["The learned potential PET-OMat, first guess at the structure, which DFT may not use (6 atoms): 9 s on 4 vCPUs (Intel Xeon).", "The learned potential PET-OMat, screening and relaxations of candidate slabs, 3 runs (at most 112 atoms): from 31 s (1 face) to 3.6 min (12 faces) on 16 vCPUs (AMD EPYC), summing to 4.9 min.", "r²SCAN+rVV10 relaxation in a fixed cell (12 atoms, 64 k-points, cell with vacuum, 5 steps): 41 s on 4 vCPUs (Intel Xeon 6975P-C).", "r²SCAN+rVV10 relaxation in a fixed cell, 3 runs (cell with vacuum): from 27 s (24 atoms, 32 k-points, 5 steps) to 3.1 min (48 atoms, 16 k-points, 6 steps) on 16 vCPUs, summing to 4.3 min.", "r²SCAN+rVV10 single point, 3 runs: from 24 s (6 atoms, 1,008 k-points) to 53 s (6 atoms, 1,080 k-points) on 4 vCPUs (Intel Xeon), summing to 1.9 min.", "r²SCAN+rVV10 single point, 5 runs: from 26 s (12 atoms, 540 k-points) to 4.4 min (48 atoms, 36 k-points, cell with vacuum) on 16 vCPUs, summing to 6.8 min.", "Together these used 4.4 vCPU-hours.", "These runs were for 4 cuts of its faces together."]}}